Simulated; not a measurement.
{"formula": "BaLaAgSe2S", "space_group": "Cmcm", "property": "lattice thermal conductivity", "of": {"temperature_K": 600}, "method": {"name": "the phonons' Boltzmann equation with three-phonon, four-phonon and isotope scattering, and wave-like tunnelling between branches, on forces from r²SCAN+rVV10", "program": "The DFT code, phono3py 4.13 and FourPhonon 1.3, with our own scripts for the force constants", "known_error": "In our test of r²SCAN near 300 K on 7 crystals with such strongly damped phonons, it was typically a factor of 1.4 from the measured value, and mostly too low."}, "notes": ["Se and S are ordered here on sites with like surroundings, over which a real sample may mix them at random. The conductivity is the ordered model's. Scattering by disorder is left out, so the disordered alloy's may be several times lower, above all where it mixes unlike masses.", "The conductivity is a mean over directions, for the perfect lattice as it is at 0 K, whether or not that survives to this temperature.", "The force constants were fitted to the forces in 118 randomly displaced supercells, with Born charges found by perturbation theory with r²SCAN.", "The strongest bonds set the cubic forces' share, which says little of a loosely held atom.", "The carriers' medians are weighted by the heat that each mode carries, and that of the free path needn't be the product of the other two. These medians follow whichever modes still carry the heat, so more scattering can raise them.", "Branches are counted from the lowest at each wavevector.", "The phonons' mesh has 750 wavevectors, and a listed mode's share of the heat is that of all its equivalent wavevectors together. The modes nearest Γ also stand for the longer waves that the mesh misses, so their shares, and those of the lowest frequencies, depend on the mesh. The four-phonon rates are sampled at random, so the lifetime and share of a mode that is scattered mostly that way can be far off.", "Tunnelling between branches is in the conductivity, and is left out of the shares of the heat and of the medians.", "Wavevectors q are in the reciprocal axes of the conventional cell. After ≡ comes the shortest equivalent one.", "The remaining notes are on the crystal's structure and ground state.", "r²SCAN+rVV10 puts Cu's and Ag's filled d levels too high, so such a compound's gap is typically 0.6 to 1.1 eV too narrow, and can close."], "caution": "Some of these results are doubtful; see the notes after them.", "values": {"conductivity_W_per_m_K": 0.99, "conductivity_by_axis_W_per_m_K": {"a": 1.3, "b": 0.7, "c": 0.96}, "isotopically_pure_conductivity_W_per_m_K": 0.99, "conductivity_in_100_nm_grains_W_per_m_K": 0.82, "conductivity_by_axis_within_one_100_nm_grain_W_per_m_K": {"a": 1.1, "b": 0.54, "c": 0.83}, "frequency_below_which_heat_is_carried_in_100_nm_grains_cm-1": {"50%": 44, "90%": 114}, "percent_of_heat_by_the_lowest_three_branches_in_100_nm_grains": 58, "lattice_thermal_diffusivity_mm2_per_s": 0.66, "isochoric_heat_capacity_MJ_per_m3_K": 1.5, "heat_carriers": {"median_free_path_nm": 11, "median_speed_km_per_s": 1.8, "median_lifetime_ps": 6.0, "percent_of_heat_capacity_that_carries_half_the_heat": 1.2}, "frequency_below_which_heat_is_carried_cm-1": {"50%": 37, "90%": 107}, "percent_of_heat_by_frequency_cm-1": {"0 to 20": 17, "20 to 40": 36, "40 to 60": 23, "60 to 80": 8, "80 to 100": 5, "100 to 120": 5, "120 to 140": 2, "140 to 160": 1, "over 160": 4}, "percent_of_heat_by_branch": {"1": 22, "2": 18, "3": 25, "4": 6, "5": 5, "6": 1, "7 to 36": 23}, "modes_that_carry_the_most_heat": [{"branch": 3, "at": "q = (1/15, 0, 0)", "equivalent_wavevectors": 2, "frequency_cm-1": 21, "speed_km_per_s": 4.0, "lifetime_ps": 36, "percent_of_heat": 3.8}, {"branch": 3, "at": "q = (0, 1/5, 0)", "equivalent_wavevectors": 2, "frequency_cm-1": 16, "speed_km_per_s": 3.4, "lifetime_ps": 48, "percent_of_heat": 3.4}, {"branch": 1, "at": "q = (1/15, 1/5, 0)", "equivalent_wavevectors": 4, "frequency_cm-1": 14, "speed_km_per_s": 1.9, "lifetime_ps": 70, "percent_of_heat": 3.1}, {"branch": 3, "at": "q = (0, 0, 1/5)", "equivalent_wavevectors": 2, "frequency_cm-1": 24, "speed_km_per_s": 3.6, "lifetime_ps": 20, "percent_of_heat": 2.3}, {"branch": 3, "at": "q = (1/15, 0, 1/5)", "equivalent_wavevectors": 4, "frequency_cm-1": 31, "speed_km_per_s": 3.6, "lifetime_ps": 11, "percent_of_heat": 1.9}, {"branch": 3, "at": "q = (1/15, 1/5, 1/5)", "equivalent_wavevectors": 8, "frequency_cm-1": 35, "speed_km_per_s": 3.4, "lifetime_ps": 6.8, "percent_of_heat": 1.8}, {"branch": 3, "at": "q = (0, 1/5, 1/5)", "equivalent_wavevectors": 4, "frequency_cm-1": 28, "speed_km_per_s": 3.4, "lifetime_ps": 11, "percent_of_heat": 1.6}, {"branch": 3, "at": "q = (1/15, 1/5, 0)", "equivalent_wavevectors": 4, "frequency_cm-1": 28, "speed_km_per_s": 3.8, "lifetime_ps": 8.6, "percent_of_heat": 1.5}], "heat_capacity_weighted_anharmonic_linewidth_percent_of_frequency": 4.8, "that_linewidth_without_four_phonon_scattering_percent": 3.1, "cubic_forces_at_classical_thermal_displacements_percent_of_harmonic": 29, "four_phonon_percent_of_heat_carrying_phonons_scattering": 18, "tunnelling_percent_of_conductivity": 13}, "structure": {"cell": {"a": 4.343, "b": 14.02, "c": 10.804}, "sites": [["Ag", "4c", 0, 0.4732, 0.25], ["Ba", "4c", 0, 0.7399, 0.25], ["La", "4a", 0, 0, 0], ["Se", "8f", 0, 0.3567, 0.0588], ["S", "4c", 0, 0.0755, 0.25]], "relaxed_in": "r²SCAN+rVV10", "starting_structure": "a calculated one from the Open Quantum Materials Database"}, "ground_state": {"method": "r²SCAN+rVV10", "program": "dft", "energy_above_hull_meV_per_atom": 0, "magnetic_order": "none"}, "notes_on_the_results": {"notes": ["The conductivity would be 22% higher without four-phonon scattering, and unchanged in the relaxation-time approximation.", "Our own correction for the longest sound waves, which phono3py's mesh samples poorly, gives 10% of the conductivity.", "The grains' walls are taken to scatter every phonon. The conductivity in grains includes 0.13 W/(m K) of tunnelling, which was calculated again with the walls' scattering added to the modes' widths. The values by axis within one grain include tunnelling.", "Tunnelling isn't calculated again for the mean values without four-phonon scattering and with one isotope of each element, but is held at 0.13 W/(m K).", "By the fitted force constants, the lowest optical mode at Γ is 54 cm⁻¹, with 32% of its kinetic energy on La, 30% on Se and 27% on Ba; and the lowest mode of the waves that double the cell, at the zone-boundary point q = (1, 0, 0) ≡ (0, 1, 0), is 29 cm⁻¹, with 35% of its kinetic energy on Ba, 32% on Se and 26% on La. Under 40 cm⁻¹ the fit can be off by tens of cm⁻¹, and can hide a weak instability. A mode can be low because its atoms are heavy, so these shares needn't show which atom is held most loosely.", "At 600 K its phonons are strongly damped. Heat then also shifts their frequencies, which is left out, and can change the value by a third or more.", "A separate calculation of its harmonic spectrum, by frozen waves, found no imaginary mode at its own wavevectors."]}, "run_times": {"this_property": ["Drawing of randomly displaced supercells: 2 s on 4 vCPUs (AMD EPYC).", "r²SCAN+rVV10 single point, 122 runs: from 11 s (48 atoms, 4 k-points) to 93 s (60 atoms, 24 k-points) on 16 vCPUs (AMD EPYC), summing to 48 min.", "r²SCAN DFPT permittivity and Born charges with their ground state (12 atoms, 48 k-points, further k-points of its own for the field's response): 38 s on 16 vCPUs (AMD EPYC).", "phono3py and FourPhonon, phonon Boltzmann transport with three-phonon scattering and randomly sampled four-phonon processes, after a fit of force constants to given forces (12 atoms, 750 three-phonon q-points): 4.3 min on 16 vCPUs (AMD EPYC).", "Together these used 14 vCPU-hours."]}}